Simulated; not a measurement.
{"formula": "Na2LiGdI6", "space_group": "C2", "property": "refractive index and optical absorption", "method": {"name": "r²SCAN+rVV10 by independent particles, moved to HSE06's gap, without excitons, local fields, phonons or spin–orbit coupling", "program": "dft", "known_error": "We have no test on magnets, and in our tests on 54 other crystals with direct gaps over 1.2 eV, it missed the refractive index measured below the gap by 3% on average."}, "notes": ["In a magnet one shift for all transitions is crude, and those within an ion's own shell, which colour many such crystals, are missing. If p, d or f levels of I form a band edge, spin–orbit coupling mixes them, which can brighten a weak or forbidden transition, though not one that parity forbids. r²SCAN+rVV10 misplaces the f levels of Gd, so the transitions from or to them are unreliable.", "Spin–orbit coupling, which is left out, narrows the band gap by an estimated 0.51 eV, and may move the onsets by as much.", "The onsets share the error of HSE06's gap. In our tests on 150 semiconductors to which it gave 1 to 4 eV, HSE06 missed the measured gap by 0.3 eV on average, and was up to about 1 eV too narrow in ionic ones.", "Coordinates of k are in the reciprocal axes of the conventional cell.", "The remaining notes are on the crystal's structure and ground state.", "The gap of a halide in r²SCAN+rVV10 is typically 25 to 35% too narrow, by our tests.", "With spin–orbit coupling a gap in r²SCAN+rVV10 is usually too narrow, so it needn't be nearer the real one than the gap without.", "r²SCAN+rVV10 can choose the wrong magnetic order, or give one to a crystal that really has none."], "caution": "The crystal's structure or ground state is in some doubt; see the notes after the results.", "values": {"refractive_index_at_long_wavelengths": 1.9, "electronic_permittivity": 3.6, "refractive_index_at_589_nm": 1.95, "refractive_index_at_589_nm_by_polarisation": {"nearly perpendicular to the ab plane": 1.94, "at 3° from a": 1.95, "along b": 1.95}, "birefringence_at_long_wavelengths": 0.015, "birefringence_at_589_nm": 0.018, "abbe_number": 26, "onset_of_direct_absorption_at_1_per_μm_eV": 4.15, "onset_above_band_gap_eV": 0.17, "onset_of_direct_absorption_at_10_per_μm_eV": 5.04, "direct_absorption_at_589_nm_per_μm": 0, "efficiency_of_an_ideal_solar_cell_0.5_μm_thick_by_direct_absorption_percent": 0.0}, "structure": {"cell": {"a": 7.632, "b": 13.127, "c": 7.721, "beta": 110.02}, "sites": [["Na", "2a", 0, 0, 0], ["Na", "2b", 0, 0.4977, 0.5], ["Li", "2a", 0, 0.6625, 0], ["Gd", "2a", 0, 0.333, 0], ["I", "4c", 0.2405, 0.5011, 0.2433], ["I", "4c", 0.2399, 0.6727, 0.7593], ["I", "4c", 0.2447, 0.3266, 0.7584]], "relaxed_in": "r²SCAN+rVV10", "starting_structure": "a calculated one, made by putting other elements into a structure from the Materials Project or the Crystallography Open Database and relaxing it with the learned potential PET-OMat"}, "ground_state": {"method": "r²SCAN+rVV10", "program": "dft", "energy_above_hull_meV_per_atom": 8, "magnetic_order": "ferromagnetic", "kind_of_order_is_decided_in_this_method": false}, "notes_on_the_results": {"notes": ["Every transition is moved up by 1.34 eV, which makes the least direct gap 4.04 eV, as in HSE06. The band gap in HSE06 is 3.97 eV, and without phonons nothing is absorbed between the two.", "The transition across r²SCAN+rVV10's least direct gap, at the zone-boundary point k = (0, 1, 0), is forbidden or nearly so: its Kane energy 2|p|²/m is under 0.01 eV. The first transition at that point whose mean Kane energy is 1 eV or more lies 1.53 eV higher.", "The polarisations' onsets lie close together: their spread, from where one reaches 1 per μm to where all do, is 0.04 eV.", "Up to 11 eV, the mean ε₂, smoothed by 0.1 eV, has peaks of 0.43 at 4.4 eV and 7.0 at 8.6 eV.", "The remaining notes are on the crystal's structure and ground state.", "The magnetic order is undecided, since the lowest states are too close to rank with confidence. The spins lie 7.6 Å or more apart and hardly couple, so they would be paramagnetic at all but the lowest temperatures."]}, "run_times": {"this_property": ["HSE06 single point with band energies (10 atoms, 3×3×3 k-mesh, bands at 6 k-points, spin-polarised): 44 s on 16 vCPUs (AMD EPYC).", "r²SCAN+rVV10 single point with independent-particle optics (10 atoms, 180 k-points, 148 bands, k·p interpolation between the k-points, spin-polarised): 1.8 min on 16 vCPUs (AMD EPYC).", "r²SCAN+rVV10 single point with independent-particle optics (10 atoms, 180 k-points, 1 k-point for the optics, 37 empty bands, spin-polarised): 1.9 min on 16 vCPUs (Intel Xeon).", "Together these used 69 vCPU-minutes."]}}